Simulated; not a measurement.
{"formula": "Hf2ON2", "space_group": "P2_1/m", "property": "orbital make-up of the electronic states", "method": {"name": "r²SCAN, with Löwdin's projections of the states", "program": "our DFT code", "known_error": "In our tests on 61 crystals, our DFT code and VASP agreed within 0.05 eV on a centre and 1 point on a share nine times in ten, but another choice of orbitals often changes a share by 10 to 60% of itself, and typically moves a centre by 0.1 eV, or by 0.3 for an early metal's d and 0.7 for a metal's p."}, "notes": ["Our DFT code projects the states on free atoms' orbitals, made orthogonal by Löwdin's method, and our own script averages over energy, so counts and shares are approximate.", "A shell's centre is the mean energy of the middle 80% of its filled states, over all its element's atoms, and its marks are the means around their 10% and 90% points. Its count includes its share of the bonds, so a formally empty shell has one too.", "What a shell has below the lowest energy that is counted, as in the 2s bands of N, O and F, is left out, so its count can be short.", "Energies are from the valence-band top, and states are counted down to −12 eV. A shell may have gaps between its marks, so its centre is a mean and needn't be a level. Weight in a distant band can pull a mark far out, and the centre too.", "The shares of the highest filled and the lowest empty state are means over any states that are degenerate with them. Those within 0.3 eV can differ, since a flatter band nearby can outweigh that state.", "The rest of the states lies in shells that aren't named, such as most elements' outer s, or in no orbital, as between the atoms. Most metals' empty p shells aren't projected on, so their neighbours' counts and shares take in part of that weight.", "These states are calculated without spin–orbit coupling, which would split Hf 5d.", "The remaining notes are on the crystal's structure and ground state.", "The gap in r²SCAN is typically 20 to 30% too narrow, by our tests."], "values": {"filled_shells": {"Hf 5d": {"electrons_per_atom": 1.9, "centre_eV": -3.53, "lower_mark_eV": -5.4, "upper_mark_eV": -1.5}, "O 2p": {"electrons_per_atom": 4.8, "centre_eV": -3.78, "lower_mark_eV": -5.5, "upper_mark_eV": -1.7}, "N 2p": {"electrons_per_atom": 4.2, "centre_eV": -2.5, "lower_mark_eV": -4.5, "upper_mark_eV": -0.8}}, "shares_within_0.3_eV_of_the_valence_band_top_percent": {"N 2p": 90, "Hf 5d": 4, "O 2p": 2, "the rest": 4}, "shares_within_0.3_eV_of_the_conduction_band_bottom_percent": {"Hf 5d": 79, "N 2p": 12, "O 2p": 7, "the rest": 3}, "shares_of_the_highest_filled_state_percent": {"N 2p": 95, "Hf 5d": 1, "the rest": 4}, "shares_of_the_lowest_empty_state_percent": {"Hf 5d": 81, "N 2p": 11, "O 2p": 6, "the rest": 3}}, "structure": {"cell": {"a": 4.255, "b": 3.427, "c": 8.664, "beta": 100.37}, "sites": [["Hf", "2e", 0.122, 0.25, 0.1706], ["Hf", "2e", 0.2896, 0.25, 0.6067], ["O", "2e", 0.8151, 0.25, 0.9378], ["N", "2e", 0.6679, 0.25, 0.2508], ["N", "2e", 0.7846, 0.25, 0.5963]], "relaxed_in": "r²SCAN", "starting_structure": "a calculated one from the Materials Project"}, "ground_state": {"method": "r²SCAN", "program": "our DFT code", "energy_above_hull_meV_per_atom": 105, "magnetic_order": "none"}, "notes_on_the_results": {"notes": ["The remaining notes are on the crystal's structure and ground state.", "The crystal lies 105 meV per atom above another structure of this formula, one from the Materials Project in space group P1."]}, "run_times": {"this_property": ["Our DFT code, r²SCAN single point with density of states (10 atoms, 144 k-points, 1,456-point k-mesh for the density of states): 39 s on 16 vCPUs (Intel Xeon)."]}}